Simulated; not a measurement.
{"title": "Cd in place of In, by its depth in H-covered InP(001)-2×2", "sort": "surface segregation", "process": "epitaxy on InP from the vapour, or its doping, pretreatment or contamination", "equation": "Cd (deep) + In (shallow) → Cd (shallow) + In (deep)", "surface": "H-covered InP(001)-2×2: rows of P dimers. One atom of each dimer bears H.", "series": [{"series": "surface segregation, as the dopant changes (its sublattice: cation sites; crystal: InP; face: (001)-2×2; cover: H)", "what_changes": "the dopant", "here": "Cd"}, {"series": "surface segregation, as the crystal changes (dopant: Cd; its sublattice: cation sites; face: (001)-2×2; cover: H)", "what_changes": "the crystal", "here": "InP"}], "method": {"slab": "The slab has 15 atomic layers, and was built at the bulk's r²SCAN+rVV10 lattice constants. Its lowest two layers are held, as is the underside's ending of H on three dangling bonds in four. The top's reconstruction and cover were chosen, and weren't tested against others. The dopant was relaxed from the lattice's sites. No other form, such as an interstitial, was searched for. For this record DFT relaxed all but the 28 held atoms of the slab's 136 (CdIn₅₅P₆₄H₁₆), in a periodic cell of 11.77 by 11.77 Å at 90° (1.39 nm²) that is 35 Å high.", "dft": "Plane-wave PAW DFT in our DFT code, with a cutoff of 510 eV (around which the plane waves fade out), a 2×2 mesh of k-points shifted from Γ by 0.5 and 0.5 of a step, Gaussian smearing of 0.02 eV and a dipole correction. Structures were converged on r²SCAN+rVV10's own forces, to 0.03 eV/Å unless a doubt says otherwise, by our optimiser, in which a learned potential only chooses the next point. Each energy is then a single point with a search for lower electronic states, magnetic ones included. The values in HSE06-D3(BJ), rev-vdW-DF2 and RPBE are such single points on r²SCAN+rVV10's structures, and not those methods' own minima or saddles. RPBE has no dispersion term, so can put a state that dispersion binds, as it does a large adsorbed molecule, far too high.", "search": "Each slab was relaxed by DFT from the built lattice, with no search for rebuilt forms, so a lower form may exist.", "warnings": "The optimiser's points go through the program's interface for dynamics, which can warn of a trajectory's energy whenever the search jumps to an unrelated structure. A real change of electronic state at a given structure shows against its single point, and is then listed as a doubt."}, "known_errors": ["This sort of step missed our check against measurements. Against 6 measured segregation enthalpies on Si(001) and Ge(001), r²SCAN+rVV10 was off by 0.29 eV on average (53% of their mean size), and too low in 4. On the same structures the error was 0.30 eV (53%) in HSE06-D3(BJ), 0.26 eV (47%) in rev-vdW-DF2, 0.28 eV (51%) in RPBE. Of 9 differences over 0.3 eV between those cases, r²SCAN+rVV10 had the right sign in 8, and was off by 0.39 eV (72%) on average. The references are all one laboratory's, from growth that may not have reached equilibrium, and no compound was checked.", "On our structures, mostly of non-metals, VASP's single points repeated 133 of r²SCAN+rVV10's barriers to 0.008 eV on average (1% of their mean size), and 159 reaction energies to 0.012 eV (1%). A finer k-mesh moved such values by under 0.01 eV on average (under 1%), and by 0.17 eV at most.", "Segregation energies can depend more on the k-mesh than that average, where the dopant gives a carrier. A dopant can also give its carrier to the surface's own states, and its energy then needn't have levelled off by the deep reference's layer.", "Energies are electronic ones, extrapolated to no smearing, with no zero-point, thermal or entropy terms and no spin–orbit coupling. They hold for this slab and coverage, and the slab's size wasn't varied for this case."], "values": [{"quantity": "segregation energy to the second atomic layer", "definition": "The neutral slab's energy with the Cd atom there, less that with it in the tenth atomic layer, so it's negative where the shallower site is favoured. There is one Cd atom to 139 Å² of the face, so neither state is the dilute bulk's. Where a layer has several such sites, the lowest counts.", "eV": {"r²SCAN+rVV10": -0.34, "HSE06-D3(BJ)": -0.4, "rev-vdW-DF2": -0.31, "RPBE": -0.37}, "agreement": "The slab's 3 methods with dispersion agree on the sign, and span 0.09 eV, or 26% of r²SCAN+rVV10's value. RPBE, without dispersion, has the same sign as r²SCAN+rVV10."}, {"quantity": "segregation energy to the fourth atomic layer", "definition": "As for the value before, at this site.", "eV": {"r²SCAN+rVV10": -0.29, "HSE06-D3(BJ)": -0.33, "rev-vdW-DF2": -0.28, "RPBE": -0.33}, "agreement": "The slab's 3 methods with dispersion agree on the sign, and span 0.05 eV, or 17% of r²SCAN+rVV10's value. RPBE, without dispersion, has the same sign as r²SCAN+rVV10."}, {"quantity": "segregation energy to the sixth atomic layer", "definition": "As for the value before, at this site.", "eV": {"r²SCAN+rVV10": -0.04, "HSE06-D3(BJ)": -0.04, "rev-vdW-DF2": -0.05, "RPBE": -0.07}, "agreement": "The slab's 3 methods with dispersion agree on the sign, and span 0.01 eV. RPBE, without dispersion, has the same sign as r²SCAN+rVV10."}, {"quantity": "segregation energy to the eighth atomic layer", "definition": "As for the value before, at this site.", "eV": {"r²SCAN+rVV10": -0.04, "HSE06-D3(BJ)": -0.04, "rev-vdW-DF2": -0.04, "RPBE": -0.05}, "agreement": "The slab's 3 methods with dispersion agree on the sign, and span 0.00 eV. RPBE, without dispersion, has the same sign as r²SCAN+rVV10."}], "notes": ["HSE06-D3(BJ)'s values are less sure, since the program warned of the state “Cd in the fourth atomic layer” and the state “Cd in the tenth atomic layer” (excitonic instability).", "In HSE06-D3(BJ) the total moment of 5 of the states doesn't fit the number of electrons, since levels are partly filled over the k-points. A state with a gap may lie lower in that method."], "states": {"about": "All of these are r²SCAN+rVV10's, unless a key names another method. An atom's number is its place in the cell, and a bonded neighbour is any atom within about 1.3 times the sum of the covalent radii, which at a saddle can be a mere contact. Bader's charges are left out where their basins were doubtful, and on a slab with covalent bonds between like atoms, where their signs can mislead. Löwdin's are on another scale, and are too positive by the electrons that their orbitals miss, as their mean shows. Atoms' moments are Hirshfeld's. A slab's gap and edges are those of the whole thin slab at its k-points, surface states and underside included, so they aren't the material's own. Those points omit Γ, so they can overstate even the slab's gap, and serve only to compare states. The dipole is the whole cell's, and is positive where its positive end is on top.", "each": [{"state": "Cd in the second atomic layer", "formula": "CdIn₅₅P₆₄H₁₆", "forms_relaxed_by_dft": 1, "bonded_neighbours_Å": {"Cd12": "P19 2.56, P18 2.58, P1 2.62, P4 2.70"}, "loewdin_charges_e": {"Cd12": 1.26, "mean of all atoms": 0.03}, "gap_eV": {"r²SCAN+rVV10": 0.0, "HSE06-D3(BJ)": 0.0}, "dipole_e_Å": -0.17, "positions_Å": "P1 3.76 2.17 27.68; P4 6.61 5.25 27.31; Cd12 5.71 3.00 26.13; P18 7.41 1.51 24.88; P19 4.51 4.41 24.36"}, {"state": "Cd in the fourth atomic layer", "formula": "CdIn₅₅P₆₄H₁₆", "forms_relaxed_by_dft": 2, "bonded_neighbours_Å": {"Cd28": "P36 2.57, P34 2.58, P20 2.62, P18 2.62"}, "loewdin_charges_e": {"Cd28": 1.28, "mean of all atoms": 0.03}, "gap_eV": {"r²SCAN+rVV10": 0.0, "HSE06-D3(BJ)": 0.0}, "dipole_e_Å": -0.06, "positions_Å": "P18 7.39 1.51 24.89; P20 10.35 4.47 24.89; Cd28 8.86 3.00 23.32; P34 10.26 1.60 21.67; P36 7.49 4.37 21.63"}, {"state": "Cd in the sixth atomic layer", "formula": "CdIn₅₅P₆₄H₁₆", "forms_relaxed_by_dft": 1, "bonded_neighbours_Å": {"Cd44": "P50 2.53, P36 2.56, P51 2.56, P33 2.56"}, "loewdin_charges_e": {"Cd44": 1.3, "mean of all atoms": 0.03}, "moments_muB": {"cell": -0.02}, "gap_eV": {"r²SCAN+rVV10": 0.0, "HSE06-D3(BJ)": 0.0}, "dipole_e_Å": -0.1, "positions_Å": "P33 4.53 1.43 21.67; P36 7.48 4.37 21.63; Cd44 5.96 2.93 20.17; P50 7.39 1.52 18.63; P51 4.45 4.46 18.78"}, {"state": "Cd in the eighth atomic layer", "formula": "CdIn₅₅P₆₄H₁₆", "forms_relaxed_by_dft": 2, "bonded_neighbours_Å": {"Cd62": "P68 2.55, P69 2.56, P51 2.56, P54 2.57"}, "loewdin_charges_e": {"Cd62": 1.3, "mean of all atoms": 0.03}, "moments_muB": {"cell": 0.03}, "gap_eV": {"r²SCAN+rVV10": 0.0, "HSE06-D3(BJ)": 0.0}, "dipole_e_Å": -0.11, "positions_Å": "P51 4.45 4.45 18.78; P54 7.40 7.39 18.78; Cd62 5.92 5.92 17.28; P68 7.37 4.47 15.76; P69 4.47 7.37 15.76"}, {"state": "Cd in the tenth atomic layer", "formula": "CdIn₅₅P₆₄H₁₆", "forms_relaxed_by_dft": 1, "bonded_neighbours_Å": {"Cd76": "P83 2.54, P82 2.55, P65 2.55, P68 2.55"}, "loewdin_charges_e": {"Cd76": 1.3, "mean of all atoms": 0.03}, "moments_muB": {"cell": 0.03}, "gap_eV": {"r²SCAN+rVV10": 0.0, "HSE06-D3(BJ)": 0.0}, "dipole_e_Å": -0.13, "positions_Å": "P65 4.42 1.53 15.76; P68 7.37 4.47 15.76; Cd76 5.91 2.97 14.28; P82 7.38 1.50 12.81; P83 4.47 4.46 12.82"}]}, "run_times": ["r²SCAN+rVV10 relaxation in our DFT code, with the learned potential PET-MAD choosing the steps, 7 runs (136 atoms): 353 to 2,250 s each on 32 vCPUs (AMD EPYC, Intel Xeon).", "r²SCAN+rVV10 single point in our DFT code, with a search for lower electronic states, 7 runs (136 atoms): 216 to 720 s each on 32 vCPUs (AMD EPYC, AMD EPYC 9755).", "rev-vdW-DF2 single point in our DFT code, with a search for lower electronic states, 5 runs (136 atoms): 128 to 188 s each on 32 vCPUs (AMD EPYC, Intel Xeon).", "RPBE single point in our DFT code, with a search for lower electronic states, 5 runs (136 atoms): 137 to 407 s each on 32 vCPUs (AMD EPYC, Intel Xeon).", "HSE06-D3(BJ) single point in our DFT code, with a search for lower electronic states (136 atoms): 34 s on one H100.", "HSE06-D3(BJ) single point in our DFT code, with a search for lower electronic states, 4 runs (136 atoms): 746 to 1,577 s each on 60 vCPUs (AMD EPYC)."]}